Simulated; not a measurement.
{"title": "On bare rutile TiO₂(110), Hhfac hands one hfac to one Ti atom, while the rest of it bonds to an O atom", "sort": "barrier of a ligand's transfer to an oxide", "process": "A model of a step in thermal atomic layer etching. Materials and reagents are varied systematically, so this pair needn't be a known or workable etch.", "equation": "O* + Hhfac → O–H* + hfac*", "notation": "A star marks what is bound to the surface. Each gas is the one written molecule, though some would condense or form dimers, as those of Al and Ga do strongly. hfac is hexafluoroacetylacetonate.", "surface": "bare rutile TiO₂(110). The reacting atom is one of the top Ti atoms, chosen for its low coordination. It starts with 5 O as neighbours. Only paths that hand the ligand to that atom were searched.", "series": [{"series": "On oxides, Hhfac hands one hfac to a metal atom, while the rest of it bonds to an O atom", "what_changes": "the surface", "here": "bare rutile TiO₂(110)"}, {"series": "On the (110) face of a rutile dioxide, Hhfac hands one hfac to a metal atom, while the rest of it bonds to an O atom", "what_changes": "the compound", "here": "TiO₂"}, {"series": "On bare rutile TiO₂(110), HL hands one L to one Ti atom, while the rest of it bonds to an O atom", "what_changes": "the ligand L", "here": "hfac"}], "method": {"slab": "The slab was cut from the bulk crystal, with 3 trilayers, of which the lowest is held. Its back has split water, which stands in for the crystal below. For this record DFT relaxed all but the 54 held atoms of the slab's 126 (Ti₃₆H₁₂O₇₈), in a periodic cell of 10.97 by 10.97 Å at 72° (1.15 nm²) that is 27.5 Å high.", "dft": "Plane-wave PAW DFT, with a cutoff of 570 eV (around which the plane waves fade out), the Γ point alone, Gaussian smearing of 0.02 eV and a dipole correction. Each gas is one molecule in a box, at the same cutoff. Structures were converged on r²SCAN+rVV10's own forces, to 0.03 eV/Å unless a doubt says otherwise, by our optimiser, in which a learned potential only chooses the next point. Each energy is then a single point with a search for lower electronic states, magnetic ones included. The values in HSE06-D3(BJ), rev-vdW-DF2, RPBE and ωB97M-V are such single points on r²SCAN+rVV10's structures, and not those methods' own minima or saddles. RPBE has no dispersion term, so can put a state that dispersion binds, as it does a large adsorbed molecule, far too high.", "search": "Paths were searched with the potential PET-MAD (PET-MAD-S 1.6, learned from r²SCAN without spin), with D3(BJ) added. From 16 choices of reacting atoms it relaxed 224 poses with the bonds half made, tried to climb from 34 of them to saddles, and drove the bonds from 20 other starts, and found 23 paths, repeats included. The choices were of these sorts: H goes to a bridging O that isn't bonded to that Ti atom; H goes to a bridging O of the same Ti atom. 7 of the lowest paths were then tried in DFT. The record gives one that runs downhill from the gas if there is one, and otherwise the lowest, preferring those without side reactions. Each saddle has a negative curvature in DFT, and was followed down on both sides. A lower path, or another reaction altogether, may exist. Any barrier between the gas and the path's start wasn't searched for in DFT.", "zero_point_terms": "They are harmonic, from the vibrations of 14 atoms at and around the reacting bonds, with all the others held. None is given for a value whose free molecule isn't wholly among those atoms.", "warnings": "The optimiser's points go through the program's interface for dynamics, which can warn of a trajectory's energy whenever the search jumps to an unrelated structure. A real change of electronic state at a given structure shows against its single point, and is then listed as a doubt."}, "known_errors": ["This sort of step hasn't been checked against measurements on surfaces.", "A search with twice the effort and another seed led DFT to a highest saddle or a product over 0.1 eV lower in 8 of 28 repeated cases (by up to 1.19 eV), and to another sort of outcome in 3. On bare oxides alone, it found a lower one in 4 of 7. A finer k-mesh changed 14 cases' energies by 0.003 eV on average (0.4% of their mean size), and by at most 0.01.", "Molecules and crystals passed our check of the changes between like cases, against measured or tabulated enthalpies, which include the vibrations that these energies lack. r²SCAN+rVV10's mean errors, with their shares of the enthalpies' mean size, were 0.17 eV (5%) for 19 sublimations of halides, 0.10 eV (9%) for 13 gaseous dimers and adducts, 0.31 eV (33%) for 9 gas reactions that each exchange two to four F for Cl (half of it from InF₃ alone) and 0.33 eV (35%) for 4 reactions that form gaseous acetylacetonates. In the first two groups its values mostly lie above the enthalpies. On r²SCAN+rVV10's structures the four shares were 4, 8, 50 and 52% in HSE06-D3(BJ); 11, 10, 39 and 46% in rev-vdW-DF2; 43, 42, 41 and 53% in RPBE; 4, 5, 35 and 24% in ωB97M-V.", "Energies are electronic ones, extrapolated to no smearing, with no zero-point, thermal or entropy terms and no spin–orbit coupling. They hold for this slab and coverage, and the slab's size wasn't varied for this case."], "doubts": ["Some of these results are doubtful; see the notes after them."], "reacting_bonds": {"site_and_mechanism": "H goes to a bridging O that isn't bonded to that Ti atom", "bonds_to_form": ["O128–Ti98", "H127–O122"], "bonds_to_break": ["H127–O140"]}, "outcome": "One saddle was found on the path.", "values": [{"quantity": "barrier", "definition": "The energy of the saddle less that of the adsorbed complex. The path itself starts 0.17 eV above the latter, and no barrier between those two was calculated.", "eV": {"r²SCAN+rVV10": 0.22, "HSE06-D3(BJ)": 0.23, "rev-vdW-DF2": 0.19, "RPBE": -0.13, "ωB97M-V": 0.27}, "agreement": "The slab's 4 methods with dispersion span 0.08 eV, or 36% of r²SCAN+rVV10's value. RPBE, without dispersion, has the opposite sign to r²SCAN+rVV10.", "zero_point_term_to_add_eV": {"r²SCAN+rVV10": -0.02}}, {"quantity": "saddle's energy from the gas", "definition": "The energy of the saddle less that of the reactants apart. It's negative where the saddle lies below the gas's level.", "eV": {"r²SCAN+rVV10": -1.11, "HSE06-D3(BJ)": -0.97, "rev-vdW-DF2": -0.79, "RPBE": 0.42, "ωB97M-V": -1.12}, "agreement": "The slab's 4 methods with dispersion agree on the sign, and span 0.33 eV, or 30% of r²SCAN+rVV10's value. RPBE, without dispersion, has the opposite sign to r²SCAN+rVV10."}, {"quantity": "reverse barrier", "definition": "The energy of the saddle less that of the path's end.", "eV": {"r²SCAN+rVV10": 0.28, "HSE06-D3(BJ)": 0.35, "rev-vdW-DF2": 0.24, "RPBE": 0.15, "ωB97M-V": 0.29}, "agreement": "The slab's 4 methods with dispersion span 0.11 eV, or 39% of r²SCAN+rVV10's value.", "zero_point_term_to_add_eV": {"r²SCAN+rVV10": 0.03}}, {"quantity": "largest rise", "definition": "Each method's own largest rise from one state to a later one, between the reactants and the products, among the states that it calculated. In r²SCAN+rVV10 it's from the adsorbed complex to the saddle.", "eV": {"r²SCAN+rVV10": 0.22, "HSE06-D3(BJ)": 0.23, "rev-vdW-DF2": 0.19, "RPBE": 0.55, "ωB97M-V": 0.27}, "agreement": "The slab's 4 methods with dispersion span 0.08 eV, or 36% of r²SCAN+rVV10's value.", "zero_point_term_to_add_eV": {"r²SCAN+rVV10": -0.02}}, {"quantity": "adsorption energy", "definition": "The energy of the adsorbed complex less that of the reactants apart. It's negative where the gas binds, before it reacts. Only places near the reacting sites were searched.", "eV": {"r²SCAN+rVV10": -1.32, "HSE06-D3(BJ)": -1.21, "rev-vdW-DF2": -0.98, "RPBE": 0.55, "ωB97M-V": -1.39}, "agreement": "The slab's 4 methods with dispersion agree on the sign, and span 0.41 eV, or 31% of r²SCAN+rVV10's value. RPBE, without dispersion, has the opposite sign to r²SCAN+rVV10."}, {"quantity": "reaction energy", "definition": "The energy of the path's end less that of the reactants apart. It's negative where the step releases energy. The product is the minimum in which this path ends, and may not be the lowest.", "eV": {"r²SCAN+rVV10": -1.39, "HSE06-D3(BJ)": -1.32, "rev-vdW-DF2": -1.03, "RPBE": 0.27, "ωB97M-V": -1.41}, "agreement": "The slab's 4 methods with dispersion agree on the sign, and span 0.38 eV, or 27% of r²SCAN+rVV10's value. RPBE, without dispersion, has the opposite sign to r²SCAN+rVV10."}, {"quantity": "reaction energy once the surface has settled", "definition": "The same equation's energy, with the surface after in the lowest form that a separate search found for the ligand on that atom. It was relaxed by DFT, at a cutoff of 570 eV throughout, and no path to it was calculated. This record's doubts don't cover that form. The surface's own O may have changed sites or bonds in it.", "eV": {"r²SCAN+rVV10": -2.25, "rev-vdW-DF2": -1.78, "RPBE": -0.1, "HSE06-D3(BJ)": -2.19, "ωB97M-V": -2.34}, "agreement": "The slab's 4 methods with dispersion agree on the sign, and span 0.56 eV, or 25% of r²SCAN+rVV10's value. RPBE, without dispersion, has the same sign as r²SCAN+rVV10."}], "rate_constants": {"about": "log₁₀ of rates in s⁻¹ over one saddle at one site, by harmonic transition-state theory. Each takes its method's energies, and r²SCAN+rVV10's quantum vibrations of the atoms that the zero-point terms cover, with those under 50 cm⁻¹ raised to that. The spread is that of the methods with dispersion. It isn't the whole error, since tunnelling, other paths, anharmonic motion and the other atoms' entropy are left out. None is given where a barrier is too low for the theory, or from a molecule that the method binds by under 3kT. They haven't been checked against measurements, and aren't rates of growth or etching.", "tables": [{"of": "From the adsorbed complex over the saddle. The molecule can desorb instead, so this doesn't rank gases by how readily they react.", "rates": [{"celsius": 150, "log10_per_second": {"r²SCAN+rVV10": 10.4, "HSE06-D3(BJ)": 10.2, "rev-vdW-DF2": 10.7, "RPBE": null, "ωB97M-V": 9.7}, "spread_in_decades": 1.0}, {"celsius": 250, "log10_per_second": {"r²SCAN+rVV10": 10.9, "HSE06-D3(BJ)": 10.7, "rev-vdW-DF2": 11.1, "RPBE": null, "ωB97M-V": 10.3}, "spread_in_decades": 0.8}, {"celsius": 350, "log10_per_second": {"r²SCAN+rVV10": 11.2, "HSE06-D3(BJ)": 11.1, "rev-vdW-DF2": 11.4, "RPBE": null, "ωB97M-V": 10.8}, "spread_in_decades": 0.6}]}, {"of": "Backwards from the path's end over the saddle.", "rates": [{"celsius": 150, "log10_per_second": {"r²SCAN+rVV10": 9.0, "HSE06-D3(BJ)": 8.1, "rev-vdW-DF2": 9.4, "RPBE": 10.5, "ωB97M-V": 8.8}, "spread_in_decades": 1.3}, {"celsius": 250, "log10_per_second": {"r²SCAN+rVV10": 9.7, "HSE06-D3(BJ)": 9.0, "rev-vdW-DF2": 10.0, "RPBE": 10.9, "ωB97M-V": 9.5}, "spread_in_decades": 1.0}, {"celsius": 350, "log10_per_second": {"r²SCAN+rVV10": 10.2, "HSE06-D3(BJ)": 9.6, "rev-vdW-DF2": 10.5, "RPBE": 11.2, "ωB97M-V": 10.0}, "spread_in_decades": 0.9}]}]}, "notes": ["In the potential, 6 of the 23 paths that were found reached the product with no saddle."], "states": {"about": "All of these are r²SCAN+rVV10's, unless a key names another method. An atom's number is its place in the cell, and a bonded neighbour is any atom within about 1.3 times the sum of the covalent radii, which at a saddle can be a mere contact. Energies count from the surface before the step, with any arriving gas far away. An imaginary wavenumber is from DFT's curvature along a direction that the optimiser's model gave, so its size is a lower limit. Stiff vibrations are the harmonic ones above 1300 cm⁻¹, of the atoms around the reacting bonds alone. A slab's gap and edges are those of the whole thin slab at its k-points, surface states and underside included, so they aren't the material's own. Where a molecule has no bound empty level, its LUMO is a state of its box. The dipole is the whole cell's, and is positive where its positive end is on top.", "in_order": [{"state": "the surface before the step", "is": "a minimum", "bonded_neighbours_Å": {"Ti98": "O86 1.79, O110 1.94, O109 1.94, O119 1.94, O118 1.94", "O122": "Ti104 1.82, Ti103 1.82"}, "bader_charges_e": {"Ti98": 2.33, "O122": -1.04}, "gap_eV": {"r²SCAN+rVV10": 2.27, "HSE06-D3(BJ)": 3.43}, "band_edges_from_the_vacuum_eV": {"r²SCAN+rVV10": {"highest_filled": -7.53, "lowest_empty": -5.25}, "HSE06-D3(BJ)": {"highest_filled": -8.27, "lowest_empty": -4.84}}, "dipole_e_Å": -0.51}, {"state": "the arriving gas", "is": "a molecule of C₅H₂O₂F₆", "lengths_Å": {"H127–O140": 1.01}, "stiff_vibrations_per_cm": [1388, 1543, 1665, 2895], "bonded_neighbours_Å": {"H127": "O140 1.01", "O128": "C129 1.23", "O140": "H127 1.01, C135 1.31"}, "bader_charges_e": {"H127": 0.65, "O128": -1.15, "O140": -1.16}, "homo_lumo_gap_eV": {"r²SCAN+rVV10": 3.76, "HSE06-D3(BJ)": 4.67}}, {"state": "the adsorbed complex", "is": "a minimum off the path, the lowest that was found with the gas whole, which may lie at another site", "energy_eV": -1.32, "lengths_Å": {"H127–O140": 1.0, "O128–Ti98": 2.26, "O140–Ti97": 2.6}, "stiff_vibrations_per_cm": [1355, 1460, 1616, 3162], "bonded_neighbours_Å": {"Ti97": "O85 1.80, O118 1.93, O117 1.93, O109 1.95, O114 1.95", "Ti98": "O86 1.84, O110 1.93, O109 1.94, O119 1.95, O118 1.97, O128 2.26", "H127": "O140 1.00", "O128": "C129 1.24, Ti98 2.26", "O140": "H127 1.00, C135 1.32"}, "bader_charges_e": {"Ti97": 2.33, "Ti98": 2.36, "H127": 0.65, "O128": -1.22, "O140": -1.19, "sum over the atoms from the gas": 0.0}, "gap_eV": {"r²SCAN+rVV10": 2.27, "HSE06-D3(BJ)": 3.42}, "dipole_e_Å": -0.13}, {"state": "the path's start", "is": "a minimum", "energy_eV": -1.16, "lengths_Å": {"O128–Ti98": 2.26, "H127–O122": 2.78, "H127–O140": 0.99}, "other_bonds_since_the_reactants": "Ti97–F132 formed"}, {"state": "the saddle", "is": "a saddle", "energy_eV": -1.11, "lengths_Å": {"O128–Ti98": 2.27, "H127–O122": 2.08, "H127–O140": 0.98}, "angles_deg": {"O140–H127–O122": 130}, "imaginary_wavenumber_per_cm": 74, "stiff_vibrations_per_cm": [1416, 1466, 1646, 3461], "bonded_neighbours_Å": {"Ti98": "O86 1.87, O109 1.93, O110 1.94, O118 1.95, O119 1.96, O128 2.27", "O122": "Ti103 1.84, Ti104 1.85", "H127": "O140 0.98", "O128": "C129 1.24, Ti98 2.27", "O140": "H127 0.98, C135 1.30"}, "bader_charges_e": {"Ti98": 2.37, "O122": -1.1, "H127": 0.66, "O128": -1.2, "O140": -1.15, "sum over the atoms from the gas": 0.02}, "gap_eV": {"r²SCAN+rVV10": 2.27, "HSE06-D3(BJ)": 3.43}, "dipole_e_Å": -0.02, "other_bonds_since_the_reactants": "Ti97–F132 formed"}, {"state": "the path's end", "is": "a minimum", "energy_eV": -1.39, "lengths_Å": {"O128–Ti98": 1.96, "H127–O122": 1.0, "H127–O140": 1.6}, "stiff_vibrations_per_cm": [1466, 1682, 3043], "bonded_neighbours_Å": {"Ti98": "O109 1.92, O110 1.92, O128 1.96, O119 1.98, O118 1.98, O86 2.09", "O122": "H127 1.00, Ti103 1.96, Ti104 1.98", "H127": "O122 1.00", "O128": "C129 1.28, Ti98 1.96", "O140": "C135 1.23"}, "bader_charges_e": {"Ti98": 2.38, "O122": -1.26, "H127": 0.66, "O128": -1.21, "O140": -1.15, "sum over the atoms from the gas": -0.03}, "gap_eV": {"r²SCAN+rVV10": 2.25, "HSE06-D3(BJ)": 3.18}, "dipole_e_Å": -0.44, "other_bonds_since_the_reactants": "Ti97–F132 formed"}]}, "structures": {"about": "Positions in Å of the reacting groups and the atoms that hold them, with the vacuum along +z. The minima and saddles are r²SCAN+rVV10's. The slab is periodic in its plane, so two bonded atoms may be printed a cell apart.", "the path's start": "O86 2.41 1.74 12.88; Ti97 0.01 0.00 14.64; Ti98 2.40 1.71 14.73; Ti103 -0.70 3.48 15.00; Ti104 1.68 5.23 14.98; O109 0.47 1.85 14.88; O110 2.90 3.61 14.97; O118 1.92 -0.14 14.91; O119 4.33 1.63 14.94; O122 0.51 4.32 16.08; H127 2.84 3.46 17.32; O128 2.27 1.85 16.98; C129 1.54 1.66 17.97; C130 0.85 0.29 18.11; F131 0.14 0.19 19.23; F132 -0.02 0.07 17.08; F133 1.76 -0.67 18.09; C134 1.36 2.59 19.02; C135 2.07 3.76 18.99; C136 1.99 4.79 20.11; F137 1.16 4.38 21.08; F138 3.20 4.99 20.64; F139 1.53 5.95 19.63; O140 2.90 4.12 18.06; H141 0.71 2.38 19.84", "the saddle": "O86 2.40 1.74 12.89; Ti97 0.03 -0.03 14.65; Ti98 2.37 1.77 14.76; Ti103 -0.71 3.49 15.00; Ti104 1.66 5.26 14.93; O109 0.45 1.84 14.86; O110 2.89 3.63 14.90; O118 1.93 -0.13 14.92; O119 4.32 1.63 14.97; O122 0.54 4.31 16.06; H127 2.10 4.08 17.42; O128 2.13 2.00 17.00; C129 1.53 1.65 18.02; C130 1.02 0.20 18.11; F131 0.38 -0.07 19.24; F132 0.11 -0.03 17.10; F133 2.02 -0.65 17.97; C134 1.33 2.45 19.18; C135 1.75 3.75 19.25; C136 1.66 4.53 20.55; F137 1.31 3.75 21.58; F138 2.84 5.09 20.84; F139 0.75 5.51 20.44; O140 2.24 4.49 18.30; H141 0.89 2.01 20.05", "the path's end": "O86 2.40 1.74 12.88; Ti97 0.05 -0.05 14.65; Ti98 2.34 1.80 14.97; Ti103 -0.80 3.43 14.92; Ti104 1.74 5.32 14.86; O109 0.43 1.84 14.84; O110 2.89 3.64 14.87; O118 1.94 -0.13 14.89; O119 4.31 1.63 14.97; O122 0.52 4.33 16.06; H127 0.94 4.24 16.96; O128 2.14 1.89 16.92; C129 1.53 1.56 18.00; C130 1.06 0.11 18.07; F131 0.41 -0.20 19.18; F132 0.15 -0.12 17.04; F133 2.06 -0.73 17.92; C134 1.33 2.32 19.12; C135 1.64 3.71 19.23; C136 1.75 4.31 20.65; F137 1.75 3.37 21.61; F138 2.87 5.02 20.76; F139 0.71 5.12 20.88; O140 1.77 4.50 18.31; H141 0.95 1.82 20.00"}, "notes_on_the_results": {"doubts": ["Binding on this face swings with the number of layers. On the bare slab, split water is bound about 0.1 eV (8%) more strongly than the mean for six and seven layers, and NH₃ within 2% of it. The slab's highest filled level lies in its lower half, about 0.3 eV inside the upper half's gap."]}, "run_times": ["search for a molecule's low forms with the learned potential OrbMol-v2 (15 atoms): 82 s on 8 vCPUs (AMD EPYC).", "search for the step's paths with the learned potential PET-MAD and D3(BJ) (141 atoms): 3,332 s on 16 vCPUs (AMD EPYC).", "r²SCAN+rVV10 relaxation, with the learned potential PET-MAD choosing the steps, 8 runs (126 to 141 atoms): 57 to 212 s each on 16 vCPUs (AMD EPYC, Intel Xeon).", "r²SCAN+rVV10 single point, with a search for lower electronic states, 11 runs (126 to 141 atoms): 65 to 400 s each on 16 vCPUs (AMD EPYC, AMD EPYC 9755, Intel Xeon).", "r²SCAN+rVV10 relaxation of a molecule in the DFT code, with the learned potential PET-MAD choosing the steps (15 atoms): 44 s on 8 vCPUs (AMD EPYC).", "r²SCAN+rVV10 single point of a molecule in the DFT code, with a search for lower electronic states (15 atoms): 38 s on 8 vCPUs (AMD EPYC).", "r²SCAN+rVV10 search for saddles and their ends in the DFT code, with the learned potential PET-MAD choosing the steps (141 atoms): 9,552 s on 16 vCPUs (Intel Xeon).", "rev-vdW-DF2 single point of a molecule in the DFT code, with a search for lower electronic states (15 atoms): 22 s on 8 vCPUs (AMD EPYC).", "RPBE single point of a molecule in the DFT code, with a search for lower electronic states (15 atoms): 12 s on 8 vCPUs (AMD EPYC).", "HSE06-D3(BJ) single point of a molecule in the DFT code, with a search for lower electronic states, 2 runs (15 atoms): 17 to 19 s each on one H200.", "ωB97M-V single point of a molecule in the DFT code, with a search for lower electronic states, 2 runs (15 atoms): 18 to 22 s each on one H200.", "rev-vdW-DF2 single point, with a search for lower electronic states, 3 runs (126 to 141 atoms): 41 to 150 s each on 16 vCPUs (AMD EPYC, Intel Xeon).", "RPBE single point, with a search for lower electronic states, 3 runs (126 to 141 atoms): 26 to 58 s each on 16 vCPUs (AMD EPYC, Intel Xeon).", "HSE06-D3(BJ) single point, with a search for lower electronic states (126 atoms): 26 s on one H100.", "ωB97M-V single point, with a search for lower electronic states, 2 runs (126 atoms): 35 to 40 s each on one H100.", "rev-vdW-DF2 single points on 3 structures in the DFT code, with a search for lower electronic states (141 atoms): 456 s on 16 vCPUs (Intel Xeon).", "RPBE single points on 3 structures in the DFT code, with a search for lower electronic states (141 atoms): 195 s on 16 vCPUs (AMD EPYC 9755).", "HSE06-D3(BJ) single points on 3 structures in the DFT code, with a search for lower electronic states (141 atoms): 57 s on one H100.", "ωB97M-V single points on 3 structures in the DFT code, with a search for lower electronic states (141 atoms): 116 s on one H100.", "r²SCAN+rVV10 force constants by finite differences in the DFT code, 4 runs (126 to 141 atoms): 360 to 1,779 s each on 16 vCPUs (AMD EPYC, AMD EPYC 9755, Intel Xeon).", "r²SCAN+rVV10 force constants by finite differences in the DFT code (15 atoms): 146 s on 8 vCPUs (AMD EPYC).", "search for low forms with the learned potential PET-MAD and D3(BJ), 4 runs (129 to 141 atoms): 2,153 to 6,318 s each on 16 vCPUs (AMD EPYC).", "search for low forms with the learned potential PET-MAD and D3(BJ) (126 atoms): 2,694 s on 32 vCPUs (AMD EPYC).", "HSE06-D3(BJ) single point, with a search for lower electronic states (126 atoms): 19 s on one H200.", "HSE06-D3(BJ) single point, with a search for lower electronic states (141 atoms): 893 s on 16 vCPUs (Intel Xeon).", "ωB97M-V single point, with a search for lower electronic states (141 atoms): 1,467 s on 16 vCPUs (AMD EPYC).", "r²SCAN+rVV10 relaxation of a molecule in the DFT code, with the learned potential OrbMol-v2 choosing the steps (15 atoms): 27 s on 16 vCPUs (AMD EPYC).", "r²SCAN+rVV10 single point of a molecule in the DFT code, with a search for lower electronic states (15 atoms): 29 s on 16 vCPUs (AMD EPYC).", "rev-vdW-DF2 single point of a molecule in the DFT code, with a search for lower electronic states (15 atoms): 20 s on 16 vCPUs (AMD EPYC).", "RPBE single point of a molecule in the DFT code, with a search for lower electronic states (15 atoms): 13 s on 16 vCPUs (AMD EPYC)."]}